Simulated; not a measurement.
{"formula": "KNaV4O9·2H2O", "space_group": "C2/c", "property": "a calculation that gave no result", "of": {"calculation": "magnetocrystalline anisotropy", "settings": {"functional": "r2SCAN", "self-consistent": false}}, "method": {"name": "magnetocrystalline anisotropy, for the crystal as relaxed in r²SCAN+U (U = 1 eV on V)", "program": "dft"}, "notes": ["The remaining notes are on the crystal's structure and ground state.", "r²SCAN+U can choose the wrong magnetic order, or give one to a crystal that really has none.", "A U can give moments to a compound with one d electron that really has none, as it does the metal SrVO₃, and VO₂, whose ions really pair."], "structure": {"cell": {"a": 8.266, "b": 15.51, "c": 8.346, "beta": 90.37}, "sites": [["K", "4e", 0, 0.0117, 0.25], ["Na", "4e", 0, 0.3475, 0.25], ["V", "8f", 0.0976, 0.7965, 0.0378], ["V", "8f", 0.2069, 0.2916, 0.844], ["O", "4e", 0, 0.7572, 0.25], ["O", "8f", 0.0966, 0.1, 0.5214], ["O", "8f", 0.1052, 0.2515, 0.039], ["O", "8f", 0.1724, 0.4523, 0.1522], ["O", "8f", 0.2075, 0.3962, 0.8345], ["O", "8f", 0.2095, 0.2541, 0.3549], ["H", "8f", 0.1638, 0.4886, 0.6895], ["H", "8f", 0.1856, 0.4536, 0.0367]], "relaxed_in": "r²SCAN+U (U = 1 eV on V)", "starting_structure": "a measured one from the Crystallography Open Database"}, "ground_state": {"method": "r²SCAN+U", "program": "dft", "energy_above_hull_meV_per_atom": 13, "magnetic_order": "antiferromagnetic"}, "notes_on_the_results": {"notes": ["The anisotropy is not settled, since second variation couldn't be solved, and self-consistent runs alone aren't made for an order of so low a symmetry. The finest k-mesh has 27 points, with a smearing of 0.05 eV."]}, "run_times": {"this_calculation": ["r²SCAN single point with force-theorem magnetic anisotropy, stopped by an error (42 atoms, 3×3×3 k-mesh, spin-polarised): 2.7 min on 16 vCPUs (AMD EPYC).", "r²SCAN single point (42 atoms, 3×3×3 k-mesh, spin-polarised): 57 s on 16 vCPUs (AMD EPYC).", "pymatgen, Ewald sums of magnetic dipoles: 1 s on 4 vCPUs (AMD EPYC).", "Together these used 59 vCPU-minutes."]}}